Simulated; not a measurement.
{"formula": "Pd4AgAl", "space_group": "P4/mmm", "property": "Bader charges", "method": {"name": "r²SCAN, with Bader's analysis of the density", "program": "our DFT code", "known_error": "In our tests on over 100 crystals, our DFT code's and VASP's mean charges of an element differed by 0.01 e in the median, and by about 0.3 e at most, in perchlorates, where our DFT code's match a calculation with all the electrons."}, "notes": ["Sites are numbered by element in the order of the structure's list, and are given only where an element's atoms differ by 0.05 e or more.", "A Bader charge is not an oxidation state: in a salt it's usually smaller, and in an alloy it also counts how the atoms share the space.", "Our own script averages the atoms' charges, and gives any maximum of the density on a bond between two like atoms of a non-metal or metalloid to those atoms.", "Electrons between the atoms, as in an electride, count as an atom's unless the density has a maximum there."], "values": {"mean_charges_e": {"Pd": -0.54, "Ag": 0.13, "Al": 2.05}, "charges_of_unlike_sites_e": {"Pd1": -0.97, "Pd2": -0.12}, "mean_basin_volumes_Å3": {"Pd": 17.2, "Ag": 15.7, "Al": 5.2}}, "structure": {"cell": {"a": 2.869, "c": 10.921}, "sites": [["Pd", "2g", 0, 0, 0.3576], ["Pd", "2h", 0.5, 0.5, 0.1794], ["Ag", "1a", 0, 0, 0], ["Al", "1d", 0.5, 0.5, 0.5]], "relaxed_in": "r²SCAN", "starting_structure": "a calculated one from the Alexandria database"}, "ground_state": {"method": "r²SCAN", "program": "our DFT code", "energy_above_hull_meV_per_atom": 34, "magnetic_order": "none"}, "run_times": {"this_property": ["Our DFT code, r²SCAN single point with Bader charges (6 atoms, 972 k-points): 14 s on 4 vCPUs (AMD EPYC)."]}}